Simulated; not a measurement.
{"material": "amorphous C₈₅H₁₅ at 3.318 g/cm³", "family": "covalent amorphous films", "design": {"base": "C", "second": "H", "second_percent": 15, "third": null, "third_percent": 0, "fourth": null, "fourth_percent": 0, "packing": 105}, "nominal_atomic_percent": {"C": 85.0, "H": 15.0}, "method": "One cell of this glass, which learned potentials quenched from the melt and DFT then relaxed. One cell's values scatter about the glass's. Springs hindered gas molecules from forming while it was hot, and where there is Si they also hinder any O from bonding to C or H. The density is an input. So fast a quench leaves far more dangling bonds than a real film has, and the composition may really crystallise or unmix. VASP then calculated the cells in r²SCAN+rVV10 at one k-point, without spin. A cell counts as relaxed if no force is over 0.15 eV/Å. A learned potential proposes how the ions follow a strain or a field, and directions in which it slides are pinned. That can leave one cell's modulus a fifth too high. The moduli are Voigt's averages, an upper bound. Neighbours are counted within 0.4 Å of the sum of their covalent radii but not across four-membered rings, and their means are over the atoms other than hydrogen. The mean bond length averages each kind of bond's median, and leaves out bonds to hydrogen. The formation energy is from the elements' crystals and molecules, whose runs had their own cutoff and k-meshes, with no correction. The electrons' responses are plain r²SCAN's. The spectrum is of independent electrons on a finer mesh, with the empty bands raised by HSE06's shift. The index is at 633 nm, from ε∞ in a finite field, with that spectrum's dispersion. A defect's absorption can pull a cell's index below √ε∞.", "check_against_measurements": {"summary": "Against measurements on deposited films, at their measured densities, this method's mean error, and its root-mean-square error in a change, were: Young's modulus 15% high and 31% (9 cases, and 4 with no value); index 31% high and 76% (10 cases, and 7 with no value); dielectric constant κ 4% low and 23% (13 cases, and 1 with no value). Over amorphous materials of all sorts, they were 1% high and 2% for 50 bond lengths, and 1% high and 13% for 53 coordination numbers. The index did no better than predicting no change. No formation energy or thermal conductivity was compared.", "properties": {"Young's modulus": {"bar": "missed, with an error in a change of 31%, against a bar of 22% and 143% for predicting no change", "least_change_taken_as_resolved": "37%"}, "dielectric constant κ": {"bar": "missed, with an error in a change of 23%, against a bar of 15% and 40% for predicting no change", "least_change_taken_as_resolved": "27%"}, "mean bond length": {"bar": "missed, with an error in a change of 2.7% among films, against a bar of 2% and 22% for predicting no change", "least_change_taken_as_resolved": "4%"}, "mean coordination number": {"bar": "missed, with an error in a change of 13% (15% among films), against a bar of 10% and 69% for predicting no change", "least_change_taken_as_resolved": "17%"}}, "failed": {"refractive index": "an error in a change of 76%, against a bar of 3.5% and 18% for predicting no change"}}, "atoms_in_the_cell": {"C": 98, "H": 18}, "density_g_per_cm3": 3.318, "youngs_modulus_gpa": 916.61, "mean_coordination": 3.939, "mean_bond_length_angstrom": 1.505, "formation_energy_ev_per_atom": 0.514, "pressure_gpa": 40.775, "bulk_modulus_gpa": 471.262, "shear_modulus_gpa": 389.771, "hse06_gap_between_levels_at_gamma_ev": 1.335, "failures": ["It gave no response to a field. Its ε∞ was very uneven or far too large, as a level in the gap can make it, and is left out."], "structure_from_the_learned_potential": {"cubic_cell_side_angstrom": 8.426, "positions_angstrom": {"C": [[3.85, 5.49, 7.424], [0.241, 4.842, 8.387], [6.689, 6.519, 0.081], [2.566, 7.804, 2.102], [5.983, 0.147, 6.343], [6.916, 3.019, 0.365], [5.203, 4.657, 0.769], [4.204, 7.724, 4.529], [0.008, 0.304, 6.149], [2.791, 2.871, 6.537], [0.647, 2.535, 8.037], [5.585, 6.874, 2.78], [2.043, 7.671, 5.802], [3.361, 5.673, 2.984], [8.102, 3.761, 2.15], [4.844, 5.528, 3.3], [4.107, 1.155, 2.767], [0.121, 2.246, 1.828], [1.992, 4.095, 1.372], [7.87, 8.374, 4.781], [5.099, 1.508, 0.24], [7.253, 0.808, 6.928], [3.843, 0.039, 1.703], [2.153, 1.538, 6.623], [0.78, 6.011, 2.12], [1.876, 0.762, 3.86], [8.266, 8.27, 0.66], [3.867, 0.609, 5.245], [7.297, 3.703, 4.506], [4.566, 4.304, 6.858], [7.26, 2.298, 6.439], [3.815, 2.667, 2.381], [3.635, 8.341, 7.656], [0.762, 7.522, 6.56], [0.149, 8.421, 2.101], [8.314, 7.062, 2.71], [0.725, 3.943, 6.256], [0.923, 4.527, 2.418], [0.21, 2.643, 6.614], [4.845, 6.499, 6.839], [5.836, 2.452, 1.248], [2.895, 5.359, 1.465], [2.529, 5.321, 6.879], [4.876, 7.405, 1.542], [2.561, 1.728, 0.598], [0.63, 6.108, 0.638], [0.337, 7.313, 4.116], [7.159, 5.492, 6.314], [7.071, 2.289, 4.91], [0.074, 6.227, 6.157], [1.313, 3.852, 8.423], [8.009, 2.123, 0.456], [5.113, 4.295, 5.421], [6.923, 6.323, 2.488], [7.461, 0.834, 0.016], [5.022, 7.811, 7.421], [4.918, 3.258, 4.326], [6.182, 5.796, 7.301], [6.496, 7.858, 5.022], [6.345, 3.04, 7.409], [8.407, 4.998, 6.918], [0.894, 1.54, 5.907], [2.956, 7.165, 3.482], [5.726, 7.643, 0.354], [5.472, 0.987, 3.296], [5.715, 4.415, 7.687], [5.016, 3.494, 1.833], [6.181, 0.561, 0.683], [8.063, 7.03, 0.279], [5.108, 1.266, 5.853], [5.099, 2.13, 7.268], [7.533, 4.323, 0.863], [1.654, 1.511, 7.982], [5.533, 4.074, 3.077], [3.263, 1.34, 4.034], [0.431, 6.007, 4.768], [1.965, 3.993, 7.07], [6.601, 5.474, 1.168], [3.743, 0.843, 0.451], [1.59, 1.763, 1.819], [3.546, 2.857, 3.845], [6.598, 4.59, 5.353], [6.363, 1.25, 2.113], [1.573, 0.458, 2.433], [5.663, 1.971, 4.589], [3.991, 3.059, 7.294], [3.989, 5.384, 0.49], [1.792, 7.779, 4.342], [7.034, 3.901, 3.172], [2.93, 0.341, 6.351], [1.951, 6.52, 1.367], [4.503, 6.599, 5.419], [0.91, 1.699, 4.444], [4.808, 5.52, 4.741], [5.52, 7.987, 3.848], [7.781, 1.226, 2.607], [7.95, 1.311, 4.112], [2.605, 2.775, 1.635]], "H": [[3.718, 3.248, 8.316], [1.454, 5.674, 4.647], [0.933, 4.065, 5.22], [2.613, 5.389, 5.803], [2.74, 3.535, 4.049], [1.197, 0.524, 8.2], [1.279, 4.302, 3.408], [2.83, 4.993, 3.615], [1.084, 7.525, 7.564], [2.667, 6.824, 5.899], [2.963, 3.144, 5.527], [1.114, 2.706, 4.114], [6.588, 6.81, 5.153], [1.846, 6.031, 7.265], [4.328, 6.502, 1.009], [8.258, 5.256, 4.323], [3.05, 7.499, 8.022], [7.064, 5.545, 3.249]]}}, "structure_relaxed_by_dft": {"cubic_cell_side_angstrom": 8.426, "positions_angstrom": {"C": [[3.807, 5.448, 7.453], [0.238, 4.846, 8.38], [6.688, 6.517, 0.082], [2.583, 7.797, 2.119], [5.992, 0.165, 6.339], [6.91, 3.022, 0.353], [5.197, 4.65, 0.762], [4.208, 7.703, 4.541], [0.011, 0.315, 6.147], [2.787, 2.867, 6.534], [0.642, 2.534, 8.027], [5.609, 6.882, 2.783], [2.042, 7.676, 5.82], [3.39, 5.671, 3.039], [8.109, 3.716, 2.136], [4.888, 5.535, 3.3], [4.11, 1.156, 2.765], [0.115, 2.231, 1.81], [1.985, 4.097, 1.377], [7.873, 8.4, 4.78], [5.091, 1.507, 0.236], [7.252, 0.828, 6.916], [3.846, 0.045, 1.713], [2.154, 1.543, 6.621], [0.783, 6.003, 2.126], [1.88, 0.75, 3.863], [8.26, 8.269, 0.658], [3.87, 0.599, 5.245], [7.228, 3.773, 4.468], [4.543, 4.288, 6.865], [7.257, 2.323, 6.423], [3.813, 2.663, 2.369], [3.636, 8.336, 7.661], [0.759, 7.531, 6.568], [0.17, 8.413, 2.096], [8.326, 7.067, 2.712], [0.714, 3.948, 6.237], [0.914, 4.519, 2.426], [0.21, 2.648, 6.599], [4.891, 6.51, 6.825], [5.833, 2.447, 1.238], [2.9, 5.352, 1.494], [2.525, 5.308, 6.829], [4.865, 7.381, 1.543], [2.545, 1.718, 0.609], [0.645, 6.115, 0.653], [0.336, 7.329, 4.117], [7.142, 5.499, 6.32], [7.079, 2.344, 4.896], [0.044, 6.244, 6.161], [1.314, 3.859, 8.406], [7.999, 2.117, 0.441], [5.023, 4.232, 5.454], [6.947, 6.334, 2.497], [7.446, 0.83, 0.011], [5.03, 7.821, 7.419], [4.873, 3.25, 4.32], [6.171, 5.783, 7.313], [6.5, 7.888, 5.023], [6.335, 3.044, 7.396], [8.377, 4.99, 6.902], [0.899, 1.548, 5.896], [2.97, 7.151, 3.515], [5.724, 7.638, 0.348], [5.478, 0.987, 3.293], [5.703, 4.398, 7.685], [5.009, 3.494, 1.823], [6.17, 0.556, 0.685], [8.058, 7.029, 0.272], [5.111, 1.271, 5.849], [5.096, 2.121, 7.251], [7.54, 4.316, 0.857], [1.65, 1.503, 7.975], [5.512, 4.11, 3.055], [3.263, 1.33, 4.034], [0.418, 6.026, 4.78], [1.956, 3.991, 7.038], [6.61, 5.475, 1.179], [3.737, 0.838, 0.46], [1.584, 1.752, 1.811], [3.519, 2.842, 3.831], [6.421, 4.752, 5.251], [6.362, 1.244, 2.099], [1.587, 0.455, 2.449], [5.657, 1.979, 4.575], [3.982, 3.045, 7.301], [3.936, 5.282, 0.448], [1.796, 7.771, 4.353], [7.013, 3.911, 3.146], [2.932, 0.345, 6.356], [1.966, 6.515, 1.391], [4.602, 6.586, 5.44], [0.919, 1.702, 4.434], [5.116, 5.511, 4.734], [5.531, 7.983, 3.853], [7.783, 1.214, 2.594], [7.956, 1.332, 4.1], [2.598, 2.777, 1.625]], "H": [[3.714, 3.228, 8.322], [1.438, 5.682, 4.669], [0.906, 4.073, 5.192], [2.694, 5.372, 5.753], [2.708, 3.51, 4.053], [1.208, 0.516, 8.184], [1.285, 4.301, 3.414], [2.889, 4.97, 3.678], [1.077, 7.507, 7.578], [2.668, 6.844, 5.937], [2.987, 3.124, 5.525], [1.142, 2.7, 4.092], [6.648, 6.856, 5.185], [1.823, 6.013, 7.187], [4.261, 6.567, 1.2], [8.254, 5.26, 4.329], [3.066, 7.478, 8.016], [7.092, 5.618, 3.302]]}}, "run_times": ["melt and quenches on learned NEPs in LAMMPS, and an anneal on PET-MAD-S 1.6, 6 runs (109 to 116 atoms): 6,655 to 15,010 s each on 4 vCPUs (AMD EPYC).", "r²SCAN+rVV10 relaxation in VASP, 6 runs (109 to 116 atoms): 469 to 1,051 s each on 16 vCPUs (AMD EPYC, Intel Xeon).", "r²SCAN response to a field in VASP, with no result, 2 runs: 48 s each on 16 vCPUs (AMD EPYC).", "r²SCAN+rVV10 elastic constants in VASP, 6 runs (109 to 116 atoms): 673 to 1,082 s each on 16 vCPUs (AMD EPYC).", "HSE06 levels in VASP, 4 runs (109 to 116 atoms): 59 to 105 s each on 16 vCPUs (AMD EPYC).", "r²SCAN optical spectrum in VASP, 4 runs (109 to 116 atoms): 212 to 325 s each on 16 vCPUs (AMD EPYC).", "r²SCAN response to a field in VASP, 2 runs (109 to 116 atoms): 594 to 765 s each on 16 vCPUs (AMD EPYC).", "r²SCAN+rVV10 force constants in VASP (116 atoms): 533 s on 16 vCPUs (AMD EPYC).", "r²SCAN+rVV10 force constants in VASP, with no result: 224 s on 16 vCPUs (Intel Xeon)."]}